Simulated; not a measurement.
{"formula": "AgCu2SiSe4", "space_group": "I-42m", "property": "orbital make-up of the electronic states", "method": {"name": "r²SCAN, with Löwdin's projections of the states", "program": "our DFT code", "known_error": "In our tests on 61 crystals, our DFT code and VASP agreed within 0.05 eV on a centre and 1 point on a share nine times in ten, but another choice of orbitals often changes a share by 10 to 60% of itself, and typically moves a centre by 0.1 eV, or by 0.3 for an early metal's d and 0.7 for a metal's p."}, "notes": ["Our DFT code projects the states on free atoms' orbitals, made orthogonal by Löwdin's method, and our own script averages over energy, so counts and shares are approximate.", "A shell's centre is the mean energy of the middle 80% of its filled states, over all its element's atoms, and its marks are the means around their 10% and 90% points. Its count includes its share of the bonds, so a formally empty shell has one too.", "Energies are from the Fermi level, and states are counted down to −12 eV, or −17 for Si 3p and Se 4p. A shell may have gaps between its marks, so its centre is a mean and needn't be a level. Weight in a distant band can pull a mark far out, and the centre too.", "Densities of states are of both spins, and are converged to about 5%, except beside narrow peaks and in dips. Those at the Fermi level are averaged over about 0.1 eV, so beside a steep edge they take in its tail.", "The rest of the states lies in shells that aren't named, such as most elements' outer s, or in no orbital, as between the atoms. Most metals' empty p shells aren't projected on, so their neighbours' counts and shares take in part of that weight.", "These states are calculated without spin–orbit coupling, which would split Se 4p."], "caution": "The crystal's structure or ground state is in some doubt; see the notes after the results.", "structure": {"cell": {"a": 5.75, "c": 10.584}, "sites": [["Ag", "2a", 0, 0, 0], ["Cu", "4d", 0, 0.5, 0.25], ["Si", "2b", 0, 0, 0.5], ["Se", "8i", 0.2261, 0.2261, 0.3697]], "relaxed_in": "r²SCAN", "starting_structure": "a calculated one from the Alexandria database"}, "values": {"filled_shells": {"Ag 4d": {"electrons_per_atom": 9.8, "centre_eV": -3.65, "lower_mark_eV": -4.7, "upper_mark_eV": -2.0}, "Cu 3d": {"electrons_per_atom": 9.7, "centre_eV": -2.0, "lower_mark_eV": -3.6, "upper_mark_eV": -0.8}, "Si 3p": {"electrons_per_atom": 2.3, "centre_eV": null, "lower_mark_eV": null, "upper_mark_eV": -1.9}, "Se 4p": {"electrons_per_atom": 4.7, "centre_eV": -3.39, "lower_mark_eV": -5.8, "upper_mark_eV": -0.6}}, "states_at_the_fermi_level_per_eV_per_atom": 0.86, "mean_states_per_eV_per_atom_in_ranges_from_the_fermi_level": {"−1.5 to 0 eV": 0.91, "−0.3 to 0 eV": 0.78, "0 to 0.3 eV": 0.42, "0 to 1.5 eV": 0.085}, "shares_at_the_fermi_level_percent": {"Se 4p": 59, "Cu 3d": 30, "Ag 4d": 7, "Si 3p": 1, "the rest": 4}, "states_at_the_fermi_level_per_eV_per_atom_of_its_element": {"Ag 4d": 0.45, "Cu 3d": 1.04, "Si 3p": 0.056, "Se 4p": 1.02}}, "ground_state": {"method": "r²SCAN", "program": "our DFT code", "energy_above_hull_meV_per_atom": 10, "magnetic_order": "none", "kind_of_order_is_decided_in_this_method": false}, "notes_on_the_results": {"notes": ["Part of Si 3p lies far down, among the s bands, which pull its lower mark down to −13.6 eV, and can pull its centre too, which comes out at −6.36 eV, so neither is given as a value.", "Within 1.5 eV of the Fermi level the density of states, per eV and atom and averaged over about 0.1 eV, is highest (1.56) at −1.45 eV. It stays above half of that from −2.63 to −0.73 eV, which reaches beyond those 1.5 eV. Within 1.5 eV of the Fermi level it is lowest (0.000) at +1.10 eV.", "The remaining notes are on the crystal's structure and ground state.", "The magnetic order is undecided, since the lowest states are too close to rank with confidence."]}, "run_times": {"this_property": ["Our DFT code, r²SCAN single point with density of states (8 atoms, 7×7×7 k-mesh, 13×13×13 k-mesh for the density of states): 24 s on 16 vCPUs (AMD EPYC)."]}}